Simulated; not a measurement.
{"fragment": "BH3", "formula": "BH3", "covered_by": "Cl*, 6 in the cell, or 5.3 a nm²", "face": "Mo(110)", "about": "Part of a network of reactions for the thermal atomic layer deposition of Mo on itself. The slab was cut from the crystal at rev-vdW-DF2's lattice (a = 3.149 Å), and is 6.7 Å thick, with its lowest 50% of atoms held. In rev-vdW-DF2's tests of this slab with Cl, CO and an adatom, a finer k-mesh than the energies' moved an energy of adsorption by up to 0.03 eV (1.5%), a wider cell (where the site was the same) by 0.02 eV (0.8%), and more held layers by 0.02 eV (0.9%), where the percentages are of those energies' mean size. ", "method": "Plane-wave PAW DFT in our DFT code. rev-vdW-DF2 made the structures and vibrations, from starts that learned potentials proposed, and r²SCAN+rVV10, optB88-vdW and RPBE are single points on those structures. optB88-vdW is close kin to rev-vdW-DF2, so their agreement shows little. RPBE has no dispersion, so it binds large fragments too weakly, to the slab and to each other. A star marks what is adsorbed. Energies are electronic, with no zero-point energy unless they say so. PET-MAD ran with D3 dispersion. The slab is Mo64, with its lowest 32 atoms held, in a cell of 1.12 nm² by 22.5 Å, with a dipole correction. Its k-mesh is 2×2 shifted for structures and 3×3 for energies, which are extrapolated from a Gaussian smearing of 0.2 eV. Each energy had a search for lower electronic states. rev-vdW-DF2's also tested for a magnet, and the other methods have spin only where it found one. In a bond or a structure the slab's atoms are marked (s) and the layer's (l), and z is from the slab's highest atom under the layer alone. Atoms count as bonded within 1.22 times the sum of their covalent radii plus 0.1 Å, and hollows of different stacking aren't told apart. Wavenumbers are with the slab held still, so by the reduced mass the stretch of a bond to one of its atoms is too low, by up to about half where that atom is much the lighter. The layer is held still too, so the stretch of a heavy atom's bond to one of its light atoms can be several times too low. The layer's copies are spectators, and whatever the equation names is added to them. Every structure has that same count, which stay whole on the slab but are arranged anew, and its energy is taken against the layer alone, as its own search arranged it, which needn't be the lowest way. What is added can squeeze the spectators into the rest of a small cell, which can cost more than on a wide face at this coverage. Only a metal atom that is added, bare or in a complex, may bond to spectators, and not if one of its ligands is their like. Any other bond to one counts as another species, and so as another step. Whether such a layer would form, or last at a process's temperature, isn't tested here.", "the_layer_alone_in_rev-vdW-DF2": {"copies_by_their_bonds": {"Cl to 3 Mo": 6}}, "known_errors": ["Against 9 binding energies of H, O and small molecules on Ru, Rh and Ir, derived from measurements, the mean absolute error was 0.33 eV (29% of the mean size) in rev-vdW-DF2, 0.49 (43%) in r²SCAN+rVV10, 0.33 (29%) in optB88-vdW and 0.29 (25%) in RPBE. In rev-vdW-DF2, all of them were too strong. RPBE's error is mostly that of NH₃ and two alkanes, which it binds too weakly or not at all. In rev-vdW-DF2, 7 differences between them of over 0.2 eV (0.61 on average) were 25% off, and 100% had the right sign. So rev-vdW-DF2 missed our pass mark (0.2 eV and 25%, with differences under 50% off and 85% right in sign). Trends between faces are barely tested. No measured case had a halogen, a precursor or a large ligand, or was on Mo or a compound.", "That check is of clean faces. Among spectators only two values were checked, water's binding among O on Ru and CO's barrier to burning among O on Rh (with 0.44 of a layer, against the measured 0.5), and the mean absolute error was 0.18 eV (20% of the mean size) in rev-vdW-DF2, 0.33 (37%) in r²SCAN+rVV10, 0.18 (21%) in optB88-vdW and 0.27 (30%) in RPBE. These are too few for a pass.", "A lower arrangement may exist. A fragment that is no step's reactant has seldom had such a start.", "Of 161 random states and tops on covered faces, a search twice as long from another seed found one lower by over 0.1 eV for 29 (18%), by 1.12 eV at most, and only a higher one for 25. It found one for 1 of the 2 that had none.", "In 14 random cases with no spin in the narrower cells, VASP's r²SCAN+rVV10 gave the saddles' heights over their two ends within 0.008 eV of this program's on average (1.0% of their mean size), and 0.04 eV at worst."], "search": "The learned potential PET-MAD relaxed 72 starts, and then 32 changes to the lowest. Another learned potential relaxed the lowest again. DFT relaxed 4 of the proposed structures.", "reaction": "BH3(g) → BH3*", "its_energy_eV": {"covered": {"rev-vdW-DF2": -2.37, "r²SCAN+rVV10": -2.58, "optB88-vdW": -2.22, "RPBE": -1.72, "range": "0.86 eV, 39% of their mean size (0.36 eV without RPBE)", "signs": "agree"}, "clean": {"rev-vdW-DF2": -2.97, "r²SCAN+rVV10": -3.18, "optB88-vdW": -2.81, "RPBE": -2.44}}, "rise_from_the_clean_face_eV": {"rev-vdW-DF2": 0.6, "r²SCAN+rVV10": 0.6, "optB88-vdW": 0.59, "RPBE": 0.71, "range": "0.12 eV, 19% of their mean size (0.01 eV without RPBE)", "signs": "agree"}, "in_rev-vdW-DF2": {"bonded": "B to 3 Mo; H to 1 Mo (×3)", "bonded_on_the_clean_face": "B to 3 Mo; H to 1 Mo (×3)", "bonds_to_the_slab_Å": {"B1–Mo(s)": [2.31, 2.31, 2.31], "H2–Mo(s)": [2.05], "H3–Mo(s)": [1.97], "H4–Mo(s)": [2.05]}, "own_bonds_Å": {"B1–H2": 1.27, "B1–H3": 1.29, "B1–H4": 1.27}, "bader_charge_e": -0.7, "bader_charges_e": {"B1": 0.86, "H2": -0.53, "H3": -0.5, "H4": -0.53}, "work_function_eV": {"the_layer_alone": 4.61, "with_it": 4.63}, "wavenumbers_cm-1": "311 372 463 502 686 703 937 1004 1196 1898 2036 2071", "to_the_nearest_spectators_Å": ["H3–Cl(l) 3.54", "H3–Cl(l) 3.54", "H4–Cl(l) 3.93"], "structure_Å": "B1 0.00 0.00 1.47; H2 -0.15 -1.19 1.90; H3 -1.01 0.72 1.81; H4 1.07 0.54 1.90; Mo(s) -0.37 -1.66 -0.08; Mo(s) -1.37 0.97 -0.12; Mo(s) 1.45 0.90 -0.08; Cl(l) -0.64 4.24 1.86; Cl(l) -4.20 -0.81 1.86; Cl(l) 4.55 2.35 1.86"}, "run_times": ["a search for a fragment's layers with the learned potential PET-MAD (80 atoms): 1,005 s on 16 vCPUs (AMD EPYC).", "anneals by molecular dynamics, and relaxations with a learned potential, and not DFT (70 atoms): 75 s on one shared H100.", "relaxations with a learned potential, and not DFT, 2 runs (70 to 74 atoms): 1 to 2 s each on one shared H100.", "rev-vdW-DF2 relaxation of a slab in our DFT code, 8 runs (70 to 74 atoms): 36 to 169 s each on 16 vCPUs (AMD EPYC, Intel Xeon).", "rev-vdW-DF2 single point on a slab in our DFT code, with a search for lower electronic states, 3 runs (70 to 74 atoms): 20 to 641 s each on 16 vCPUs (AMD EPYC, Intel Xeon).", "a search for a fragment's poses with the learned potential PET-MAD (68 atoms): 85 s on 16 vCPUs (AMD EPYC).", "a search for a fragment's poses among spectators with the learned potential PET-MAD (74 atoms): 150 s on 16 vCPUs (Intel Xeon).", "r²SCAN+rVV10 single point on a slab in our DFT code, with a search for lower electronic states, 2 runs (70 to 74 atoms): 107 to 812 s each on 16 vCPUs (AMD EPYC, Intel Xeon).", "optB88-vdW single point on a slab in our DFT code, with a search for lower electronic states, 2 runs (70 to 74 atoms): 40 to 70 s each on 16 vCPUs (AMD EPYC).", "RPBE single point on a slab in our DFT code, with a search for lower electronic states, 2 runs (70 to 74 atoms): 29 to 67 s each on 16 vCPUs (AMD EPYC, Intel Xeon).", "rev-vdW-DF2 force constants of an adsorbate by finite differences in our DFT code (74 atoms): 461 s on 16 vCPUs (AMD EPYC)."]}